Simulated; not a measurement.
{"formula": "HfZrON2", "space_group": "I4mm", "property": "refractive index and optical absorption", "method": {"name": "r²SCAN by independent particles, moved to HSE06's gap, without excitons, local fields, phonons or spin–orbit coupling", "program": "dft", "known_error": "In our tests on 54 crystals with direct gaps over 1.2 eV, it missed the refractive index measured below the gap by 3% on average, while Abbe numbers were about a quarter too high, and absorption near the edge was often only half the measured."}, "notes": ["The onsets share the error of HSE06's gap. In our tests on 150 semiconductors to which it gave 1 to 4 eV, HSE06 missed the measured gap by 0.3 eV on average, and was up to about 1 eV too narrow in ionic ones.", "The remaining notes are on the crystal's structure and ground state.", "The gap in r²SCAN is typically 20 to 30% too narrow, by our tests."], "caution": "Some of these results are doubtful; see the notes after them.", "structure": {"cell": {"a": 4.001, "c": 10.955}, "sites": [["Hf", "2a", 0, 0, 0], ["Zr", "2a", 0, 0, 0.3565], ["O", "2a", 0, 0, 0.1773], ["N", "4b", 0, 0.5, 0.4302]], "relaxed_in": "r²SCAN", "starting_structure": "a calculated one from the Open Quantum Materials Database"}, "values": {"refractive_index_at_long_wavelengths": 2.21, "electronic_permittivity": 4.89, "refractive_index_at_589_nm": 2.31, "refractive_index_at_589_nm_by_polarisation": {"across c": 2.42, "along c": 2.09}, "birefringence_at_long_wavelengths": 0.252, "birefringence_at_589_nm": 0.334, "abbe_number": 14, "onset_of_direct_absorption_at_1_per_μm_eV": 3.19, "onset_above_band_gap_eV": 0.35, "onset_of_direct_absorption_at_10_per_μm_eV": 3.51, "direct_absorption_at_589_nm_per_μm": 0, "efficiency_of_an_ideal_solar_cell_0.5_μm_thick_by_direct_absorption_percent": 2.5}, "ground_state": {"method": "r²SCAN", "program": "dft", "energy_above_hull_meV_per_atom": 50, "magnetic_order": "none"}, "notes_on_the_results": {"notes": ["Every transition is moved up by 0.68 eV, which makes the least direct gap 3.19 eV, as in HSE06. The band gap in HSE06 is 2.84 eV, and without phonons nothing is absorbed between the two.", "The transition across r²SCAN's least direct gap, at Γ, is allowed: its Kane energy 2|p|²/m is 5.17 eV, as a mean over polarisations (7.8 across c and 0.00 along c). That is summed over the 2 transitions within about 0.03 eV of the lowest.", "Some polarisation reaches 1 per μm at 3.19 eV, and at 5.04 eV all of them do, a spread of 1.85 eV. By axis, it is first reached at 3.19 eV across c and 5.04 eV along c.", "Up to 10 eV, the mean ε₂, smoothed, has peaks of 2.1 at 3.8 eV, 5.7 at 5.3 eV, 7.0 at 7.9 eV and 6.9 at 9.0 eV.", "Sunlight (AM1.5G) offers 2.8 mA/cm² above the band gap of 2.84 eV, of which a film 500 nm thick on a mirror, with no reflection at its front, absorbs 1.1 by direct transitions. With only the radiative loss of a perfect absorber with that gap, a film's efficiency would be 2.5%. With so indirect a gap a real film also absorbs with a phonon's help, as silicon does, and could be far more efficient.", "Spin–orbit coupling, which is left out, narrows the least direct gap by 0.07 eV, and may move the onsets by as much.", "The remaining notes are on the crystal's structure and ground state.", "The crystal's relaxation began in space group Cm with 5 atoms in the primitive cell, and ended within 0.03 Å of the higher symmetry of space group I4mm."]}, "run_times": {"this_property": ["HSE06 single point with band energies (5 atoms, 147 k-points, bands at 6 k-points): 21 s on 16 vCPUs (AMD EPYC).", "r²SCAN single point with independent-particle optics, 2 runs (5 atoms, 200 k-points): 8 s (1 k-point for the optics, 20 empty bands) and 76 s (29 empty bands) on 4 vCPUs (AMD EPYC).", "Together these used 11 vCPU-minutes."]}}